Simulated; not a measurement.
{"material": "amorphous Hf₀.₇Sm₀.₃O₁.₈₅ on 4H-SiC", "family": "amorphous insulators on GaN and silicon carbide", "design": {"channel": "4H-SiC", "host": "Hf", "guest": "Sm", "share": 0.3, "nitrogen": 0}, "what": "band alignment of amorphous Hf₀.₇Sm₀.₃O₁.₈₅ on 4H-SiC(0001)", "method": "The line-up is the mean of 10 stacks in r²SCAN, and the insulator's edges are the median of 6 vibrating cells in dielectric-dependent PBE0. All were quenched with the learned potential PET-MAD. The channel's edges are HSE06's, with spin–orbit coupling. The code is our DFT code, but for the channel's lattice and spin–orbit shift and the permittivity, which are VASP's. The interfaces are abrupt, with no interlayer. A stack has a gap if r²SCAN gives it over 0.3 eV at its one k-point. The others are averaged in, and the barriers are unsound if they are the majority. The optical permittivity is from r²SCAN in VASP.", "check_against_measurements": {"summary": "Barriers for holes were compared with 18 photoemission values from three groups, mostly of simple oxides on GaN. A change of insulator within one group's values was 0.63 eV off, against 1.03 eV for predicting no change, but among the metal oxides alone it was hardly better than predicting no change. Barriers for electrons failed the same check (1.6 eV off, no better than no change), and oxynitrides, the interface's own dipole and the other properties are unchecked.", "properties": {"barrier for holes": {"bar": "missed, with an error in a change of 0.63 eV, where 0.5 was allowed and predicting no change gives 1.03", "least_change_taken_as_resolved": "0.65 eV"}}, "failed": {"barrier for electrons": "an error in a change of 1.63 eV, against a bar of 0.50 and 1.60 for predicting no change"}}, "known_limit": "Against 12 measured cases on GaN and SiC, ten of this method's conduction edges were within about 0.8 eV, as often high as low. MgO's was about 3 eV too low, and that of an oxide of Al and Ti 1.5 eV too high. So a change in the barrier for electrons between insulators was no better than predicting none. Where our DFT code holds a lanthanide's 4f shell in the core, it uses pslibrary's PAW files with an added f projector. That projector was set by agreement with VASP, so a repeat in VASP isn't wholly independent.", "caveats": ["The learned potential treated Sm as Y. DFT has Sm with its 4f shell in the core, so the edges leave out any 4f levels.", "By our own rule, a cell is partly crystallised if its cations' strongest Bragg peak is over half a perfect crystal's. Glassy ones have 0.15 to 0.4 of it, and some lie between.", "The hybrid's gaps of these glasses can miss those of real films by about 2 eV either way. Silica's is 9.9 eV against a measured 8.9 (Afanas'ev and Stesmans, 2000), and MgO's barriers on GaN are 2.3 eV for holes and 0.1 for electrons, against a measured 1.2 and 2.8 (Supardan and colleagues, 2019)."], "against_photoemission": "This very pair wasn't compared. In the check's HfO₂ on 4H-SiC, the insulator's conduction edge over the channel's valence edge is 0.23 eV above one group's measured value, and the barrier for holes is 0.57 eV above one group's measured value. This design may miss by another amount.", "percent_of_stacks_with_a_gap": 100.0, "channel_gap_ev": 3.137, "values": {"electron_barrier_ev": 0.621, "hole_barrier_ev": 2.277, "insulator_gap_ev": 6.035, "density_g_cm3": 8.267, "optical_permittivity": 3.978}, "standard_errors_of_sampling": {"electron_barrier_ev": 0.109, "hole_barrier_ev": 0.102, "insulator_gap_ev": 0.055, "density_g_cm3": 0.088, "optical_permittivity": 0.041}, "partly_crystallised_but_counted_with_the_rest": {"stacks": "2 of 10", "cells_of_the_glass": "0 of 6"}, "definitions": "The barrier for holes is the channel's valence edge less the insulator's, and that for electrons is the insulator's conduction edge less the channel's. By our own rule, the glass's valence edge passes over one filled level for every 20 anions, which in oxides usually puts it 0.2 to 0.7 eV under the highest, and with nitrogen can put it further. Its conduction edge passes over up to as many empty levels that are spread over fewer than ten atoms.", "run_times": ["r²SCAN and HSE06 on the channel's crystal in our DFT code (8 atoms): 8 s on 16 vCPUs (Intel Xeon).", "melt, quench and vibrations of the glass with PET-MAD, 6 runs (97 atoms): 1,700 to 1,896 s each on 4 vCPUs (AMD EPYC).", "r²SCAN relaxation of the glass in our DFT code, 6 runs (97 atoms): 146 to 876 s each on 16 vCPUs (AMD EPYC, Intel Xeon).", "levels of the glass in our DFT code, once with HSE06 and twice with dielectric-dependent PBE0, 6 runs (97 atoms): 410 to 712 s each on 16 vCPUs (AMD EPYC, Intel Xeon).", "melt and quench of the insulator on the channel with PET-MAD, 10 runs (274 atoms): 766 to 1,724 s each on 16 vCPUs (AMD EPYC, Intel Xeon).", "r²SCAN relaxation of the stack in our DFT code, 10 runs (370 atoms): 280 to 985 s each on 16 vCPUs (Intel Xeon)."]}